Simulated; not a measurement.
{"material": "amorphous Si₀.₉Al₀.₁O₁.₉₅ on InGaAs₂", "family": "amorphous insulators on silicon, germanium and other cubic channels", "design": {"channel": "InGaAs2", "host": "Si", "guest": "Al", "share": 0.1, "nitrogen": 0}, "what": "one cell of amorphous Si₀.₉Al₀.₁O₁.₉₅", "formula": "Al4O78Si36", "method": "Quenched from the melt with the learned potential PET-MAD, which also gave the vibrations, and relaxed with its cell in r²SCAN (our DFT code). The gap with vibrations is from one snapshot, so its difference from the gap at rest is noisy. A gap is at Γ. It passes over one filled level for every 20 anions, and up to as many empty ones that are spread over fewer than ten atoms. The optical permittivity is from r²SCAN in VASP.", "check_against_measurements": {"summary": "This method failed its check, against internal photoemission from one group on 12 channels and photoemission from seven groups on silicon. Between channels, a change in the insulator's conduction edge over the channel's valence edge was 0.68 eV off (root mean square), where 0.5 was allowed and predicting no change gives 0.70. A change of insulator was 0.69 eV off for electrons, against 0.64, and 0.87 for holes, against 0.92. Without silica, both were about twice as far off as predicting no change. Against internal photoemission, the conduction edges of insulators other than silica lay 0.5 eV too low on silicon, on average, and 0.5 eV too high on germanium. Barriers for holes were 0.7 eV too high on average, and Al₂O₃'s and HfO₂'s on silicon 0.9 to 2.3 eV too high. Nine of the alloy channels weren't compared, SiGe among them. The channel's gap, which the barrier for electrons subtracts, is unchecked, as are the density, the permittivity and the bonds.", "properties": {}}, "caveats": ["By our own rule, a cell is partly crystallised if its cations' strongest Bragg peak is over half a perfect crystal's. Glassy ones have 0.15 to 0.4 of it, and some lie between.", "The hybrid's gaps of these glasses can miss those of real films by about 2 eV either way. Silica's is 9.9 eV against a measured 8.9 (Afanas'ev and Stesmans, 2000)."], "quench_ps": 13.8, "partly_crystallised": false, "density_g_cm3": 2.31, "optical_permittivity_zz": 2.184, "gap_ev": {"r2scan": 5.558, "hse06": 6.68, "dielectric_dependent_pbe0": 9.633, "dielectric_dependent_pbe0_with_vibrations": 9.448}, "cations": {"Al": {"anions_around": 4.0, "median_bond_angstrom": 1.737}, "Si": {"anions_around": 4.0, "median_bond_angstrom": 1.616}}, "largest_force_left_ev_angstrom": 0.039, "structure_from_learned_potential": {"lattice_angstrom": [[11.935, 0.0, 0.0], [0.0, 11.935, 0.0], [0.0, 0.0, 11.935]], "sites_fractional": [["O", 0.245, 0.529, 0.3254], ["Si", 0.8676, 0.3135, 0.6725], ["O", 0.4363, 0.1258, 0.1976], ["O", 0.8075, 0.9841, 0.0999], ["O", 0.4358, 0.0573, 0.4965], ["O", 0.2441, 0.3281, 0.0601], ["Si", 0.2643, 0.2777, 0.7524], ["Al", 0.6407, 0.922, 0.7369], ["O", 0.8241, 0.2018, 0.1127], ["O", 0.0759, 0.8665, 0.8053], ["O", 0.0072, 0.63, 0.5247], ["Si", 0.8996, 0.4929, 0.2724], ["Si", 0.7671, 0.6463, 0.883], ["O", 0.9741, 0.8802, 0.0059], ["Si", 0.0709, 0.6023, 0.6444], ["Si", 0.2244, 0.0946, 0.9185], ["Si", 0.63, 0.0847, 0.9124], ["Si", 0.3163, 0.075, 0.1566], ["Si", 0.781, 0.7864, 0.2861], ["O", 0.1477, 0.9252, 0.5996], ["O", 0.4772, 0.9801, 0.7146], ["O", 0.4354, 0.5711, 0.4147], ["Si", 0.1024, 0.3739, 0.5785], ["O", 0.87, 0.0388, 0.3818], ["Al", 0.4522, 0.4329, 0.8475], ["O", 0.3481, 0.3145, 0.2632], ["O", 0.6898, 0.7094, 0.2254], ["Si", 0.7735, 0.599, 0.462], ["Si", 0.9205, 0.9152, 0.1253], ["O", 0.8549, 0.5464, 0.9099], ["O", 0.829, 0.7353, 0.797], ["O", 0.8963, 0.3722, 0.218], ["O", 0.8463, 0.5759, 0.1791], ["O", 0.8285, 0.4992, 0.3918], ["Si", 0.9593, 0.7503, 0.4881], ["Si", 0.0126, 0.9481, 0.8935], ["O", 0.6332, 0.9538, 0.8788], ["O", 0.4113, 0.8438, 0.5651], ["O", 0.9876, 0.5755, 0.7458], ["O", 0.8908, 0.3768, 0.7885], ["Si", 0.521, 0.447, 0.1156], ["Si", 0.4032, 0.9309, 0.4616], ["O", 0.2901, 0.8408, 0.7485], ["O", 0.8853, 0.1811, 0.6942], ["O", 0.5518, 0.3763, 0.7502], ["O", 0.738, 0.018, 0.688], ["O", 0.3422, 0.707, 0.2584], ["O", 0.4645, 0.8888, 0.3518], ["O", 0.0228, 0.2637, 0.0571], ["Si", 0.7982, 0.7456, 0.664], ["O", 0.3045, 0.0988, 0.0241], ["O", 0.5633, 0.2164, 0.5917], ["O", 0.3615, 0.1917, 0.7081], ["O", 0.6952, 0.0922, 0.2539], ["O", 0.3031, 0.9439, 0.1791], ["O", 0.144, 0.7128, 0.6649], ["O", 0.1728, 0.2842, 0.6523], ["O", 0.1313, 0.3792, 0.448], ["Si", 0.7357, 0.0243, 0.3631], ["Si", 0.5319, 0.643, 0.7542], ["O", 0.0863, 0.0385, 0.4085], ["O", 0.2178, 0.1538, 0.2089], ["Si", 0.1617, 0.839, 0.7061], ["O", 0.8843, 0.809, 0.2033], ["O", 0.7426, 0.3411, 0.6278], ["Al", 0.3514, 0.8465, 0.2707], ["O", 0.968, 0.3535, 0.5877], ["O", 0.5473, 0.3281, 0.1809], ["O", 0.4848, 0.4229, 0.99], ["O", 0.1911, 0.2216, 0.8656], ["O", 0.7393, 0.1496, 0.8613], ["O", 0.9114, 0.0109, 0.8323], ["O", 0.107, 0.0349, 0.9378], ["O", 0.1332, 0.3587, 0.2392], ["O", 0.8452, 0.7166, 0.4007], ["Si", 0.7396, 0.0995, 0.1263], ["Si", 0.1356, 0.4531, 0.3343], ["Si", 0.9881, 0.0631, 0.3162], ["Si", 0.5366, 0.5557, 0.502], ["O", 0.0253, 0.5298, 0.309], ["O", 0.0058, 0.9825, 0.2069], ["Si", 0.2363, 0.2892, 0.1886], ["Si", 0.1381, 0.9273, 0.464], ["O", 0.44, 0.5757, 0.8191], ["Si", 0.9544, 0.4831, 0.842], ["O", 0.9846, 0.1874, 0.2688], ["Si", 0.4128, 0.8552, 0.6992], ["O", 0.5201, 0.224, 0.3755], ["O", 0.7364, 0.6866, 0.0098], ["O", 0.6386, 0.5184, 0.119], ["Si", 0.8186, 0.0888, 0.7674], ["Si", 0.3675, 0.5799, 0.2955], ["O", 0.6323, 0.1063, 0.0456], ["Si", 0.4192, 0.0916, 0.7781], ["O", 0.644, 0.6103, 0.4349], ["O", 0.6545, 0.6188, 0.8109], ["O", 0.7215, 0.89, 0.3447], ["O", 0.6828, 0.81, 0.6523], ["O", 0.4333, 0.5194, 0.1934], ["O", 0.3058, 0.0353, 0.8288], ["O", 0.1457, 0.4938, 0.6261], ["Si", 0.7266, 0.618, 0.1281], ["O", 0.525, 0.6216, 0.6194], ["O", 0.5028, 0.7798, 0.7649], ["O", 0.5128, 0.1373, 0.8624], ["Si", 0.4665, 0.2474, 0.2533], ["O", 0.6546, 0.0653, 0.4619], ["Si", 0.5437, 0.1431, 0.4803], ["Al", 0.1248, 0.329, 0.9768], ["O", 0.2676, 0.9111, 0.4151], ["O", 0.3185, 0.3848, 0.8056], ["O", 0.0523, 0.8254, 0.4269], ["Si", 0.9387, 0.2575, 0.1603], ["O", 0.9017, 0.8091, 0.5957], ["O", 0.5653, 0.4268, 0.5312], ["O", 0.7925, 0.624, 0.594], ["O", 0.0627, 0.4413, 0.9088], ["Si", 0.6042, 0.342, 0.6326]]}, "structure_after_r2scan": {"lattice_angstrom": [[11.757, 0.137, -0.062], [0.137, 12.252, 0.192], [-0.062, 0.192, 11.816]], "sites_fractional": [["O", 0.2421, 0.5325, 0.3082], ["Si", 0.8693, 0.3189, 0.6687], ["O", 0.4408, 0.1314, 0.2031], ["O", 0.815, 0.0013, 0.1001], ["O", 0.4336, 0.055, 0.4969], ["O", 0.2385, 0.3237, 0.0587], ["Si", 0.2663, 0.2688, 0.7532], ["Al", 0.6539, 0.9356, 0.732], ["O", 0.8086, 0.2154, 0.1163], ["O", 0.0801, 0.8666, 0.8127], ["O", 0.0111, 0.6366, 0.5232], ["Si", 0.8969, 0.4931, 0.2749], ["Si", 0.7649, 0.6418, 0.8818], ["O", 0.9765, 0.8833, 0.0112], ["Si", 0.0727, 0.6052, 0.6465], ["Si", 0.2303, 0.091, 0.9228], ["Si", 0.6361, 0.0846, 0.9083], ["Si", 0.3218, 0.0798, 0.1606], ["Si", 0.7744, 0.7901, 0.2826], ["O", 0.1421, 0.9186, 0.6009], ["O", 0.4831, 0.9708, 0.7185], ["O", 0.4283, 0.5688, 0.413], ["Si", 0.1063, 0.3837, 0.5795], ["O", 0.8666, 0.0321, 0.3819], ["Al", 0.4582, 0.4215, 0.8473], ["O", 0.3459, 0.3144, 0.2634], ["O", 0.6851, 0.7143, 0.2211], ["Si", 0.7715, 0.6023, 0.4611], ["Si", 0.9226, 0.9219, 0.1286], ["O", 0.8576, 0.5457, 0.9135], ["O", 0.8232, 0.7323, 0.7959], ["O", 0.8903, 0.375, 0.2237], ["O", 0.8442, 0.5798, 0.1815], ["O", 0.8307, 0.5035, 0.3972], ["Si", 0.9568, 0.7533, 0.485], ["Si", 0.0208, 0.9492, 0.8994], ["O", 0.648, 0.9578, 0.8763], ["O", 0.417, 0.8446, 0.5667], ["O", 0.982, 0.575, 0.7413], ["O", 0.8777, 0.3859, 0.7827], ["Si", 0.5229, 0.4485, 0.118], ["Si", 0.4043, 0.9317, 0.462], ["O", 0.293, 0.8416, 0.7492], ["O", 0.8964, 0.1909, 0.6976], ["O", 0.559, 0.3655, 0.7519], ["O", 0.7529, 0.0268, 0.6835], ["O", 0.3456, 0.7118, 0.2559], ["O", 0.4669, 0.8903, 0.3529], ["O", 0.0121, 0.2681, 0.058], ["Si", 0.7926, 0.7487, 0.6614], ["O", 0.3139, 0.1062, 0.0261], ["O", 0.5629, 0.2114, 0.5947], ["O", 0.3546, 0.1774, 0.7028], ["O", 0.6884, 0.0917, 0.2539], ["O", 0.3093, 0.9515, 0.1815], ["O", 0.1431, 0.7113, 0.6762], ["O", 0.1736, 0.29, 0.6536], ["O", 0.1427, 0.3892, 0.45], ["Si", 0.7305, 0.0203, 0.3635], ["Si", 0.5284, 0.6316, 0.7521], ["O", 0.0846, 0.0397, 0.4125], ["O", 0.2186, 0.1548, 0.2109], ["Si", 0.1619, 0.8353, 0.7108], ["O", 0.879, 0.8167, 0.2019], ["O", 0.7426, 0.3357, 0.6161], ["Al", 0.3543, 0.8476, 0.2709], ["O", 0.9701, 0.3644, 0.5863], ["O", 0.5497, 0.3321, 0.1883], ["O", 0.4908, 0.4212, 0.9917], ["O", 0.1892, 0.213, 0.8647], ["O", 0.7441, 0.1511, 0.8582], ["O", 0.9235, 0.0195, 0.8344], ["O", 0.1164, 0.0285, 0.9491], ["O", 0.1298, 0.3564, 0.2421], ["O", 0.8413, 0.7176, 0.3974], ["Si", 0.7357, 0.1075, 0.1269], ["Si", 0.1382, 0.454, 0.3291], ["Si", 0.9847, 0.0623, 0.3174], ["Si", 0.5327, 0.5509, 0.5004], ["O", 0.0243, 0.528, 0.3059], ["O", 0.0096, 0.9817, 0.2123], ["Si", 0.2329, 0.2872, 0.1897], ["Si", 0.1352, 0.9258, 0.4643], ["O", 0.4369, 0.5592, 0.8111], ["Si", 0.95, 0.4817, 0.8371], ["O", 0.9747, 0.1845, 0.2683], ["Si", 0.4189, 0.8487, 0.7021], ["O", 0.5205, 0.2245, 0.3807], ["O", 0.7306, 0.6844, 0.0062], ["O", 0.6385, 0.5209, 0.1244], ["Si", 0.8294, 0.0964, 0.7661], ["Si", 0.3658, 0.584, 0.289], ["O", 0.6292, 0.1073, 0.0413], ["Si", 0.42, 0.0812, 0.7759], ["O", 0.64, 0.6036, 0.4305], ["O", 0.6544, 0.6072, 0.809], ["O", 0.7153, 0.8903, 0.3426], ["O", 0.6794, 0.8224, 0.651], ["O", 0.4317, 0.5221, 0.1891], ["O", 0.3113, 0.027, 0.8367], ["O", 0.1494, 0.4982, 0.6291], ["Si", 0.722, 0.621, 0.1288], ["O", 0.5253, 0.6178, 0.6154], ["O", 0.4987, 0.7623, 0.7692], ["O", 0.5163, 0.1321, 0.8524], ["Si", 0.4676, 0.2499, 0.2563], ["O", 0.652, 0.0589, 0.4656], ["Si", 0.5419, 0.1396, 0.4843], ["Al", 0.1188, 0.3212, 0.9736], ["O", 0.2667, 0.9097, 0.4161], ["O", 0.3278, 0.3649, 0.8095], ["O", 0.0483, 0.8299, 0.4236], ["Si", 0.9276, 0.2631, 0.1627], ["O", 0.8975, 0.8086, 0.5922], ["O", 0.5561, 0.4231, 0.5318], ["O", 0.786, 0.6319, 0.5927], ["O", 0.0628, 0.4312, 0.8962], ["Si", 0.6034, 0.335, 0.6302]]}, "run_times": ["r²SCAN and HSE06 on the channel's crystal in our DFT code (8 atoms): 279 s on 16 vCPUs (AMD EPYC).", "melt, quench and vibrations of the glass with PET-MAD, 6 runs (118 atoms): 2,426 to 2,746 s each on 4 vCPUs (AMD EPYC).", "r²SCAN relaxation of the glass in our DFT code, 6 runs (118 atoms): 82 to 181 s each on 16 vCPUs (AMD EPYC, Intel Xeon).", "levels of the glass in our DFT code, once with HSE06 and twice with dielectric-dependent PBE0, 6 runs (118 atoms): 219 to 574 s each on 16 vCPUs (AMD EPYC, Intel Xeon).", "melt and quench of the insulator on the channel with PET-MAD, 10 runs (262 atoms): 736 to 3,142 s each on 16 vCPUs (AMD EPYC, Intel Xeon).", "r²SCAN relaxation of the stack in our DFT code, 10 runs (262 atoms): 263 to 1,569 s each on 16 vCPUs (AMD EPYC, Intel Xeon)."]}